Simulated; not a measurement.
{"formula": "Ba6IrP", "space_group": "P-31m", "property": "orbital make-up of the electronic states", "method": {"name": "r²SCAN+rVV10, with Löwdin's projections of the states", "program": "our DFT code", "known_error": "In our tests on 61 crystals, our DFT code and VASP agreed within 0.05 eV on a centre and 1 point on a share nine times in ten, but another choice of orbitals often changes a share by 10 to 60% of itself, and typically moves a centre by 0.1 eV, or by 0.3 for an early metal's d and 0.7 for a metal's p."}, "notes": ["Our DFT code projects the states on free atoms' orbitals, made orthogonal by Löwdin's method, and our own script averages over energy, so counts and shares are approximate.", "The values leave out spin–orbit coupling.", "The remaining notes are on the crystal's structure and ground state.", "r²SCAN+rVV10 can give a metal moments that are too large, or that the real one lacks, and can choose the wrong order."], "caution": "The crystal's structure or ground state is in some doubt; see the notes after the results.", "values": {"filled_shells": null, "shares_at_the_fermi_level_percent": null}, "structure": {"cell": {"a": 7.861, "c": 7.878}, "sites": [["Ba", "6k", 0.3016, 0, 0.2402], ["Ir", "1a", 0, 0, 0], ["P", "1b", 0, 0, 0.5]], "relaxed_in": "r²SCAN+rVV10", "starting_structure": "a calculated one from the Alexandria database"}, "ground_state": {"method": "r²SCAN+rVV10", "program": "our DFT code", "energy_above_hull_meV_per_atom": 107, "magnetic_order": "ferromagnetic", "kind_of_order_is_decided_in_this_method": false}, "notes_on_the_results": {"notes": ["A run for this analysis departs from the ground state's: a moment differs by 0.75 μB. So one of the two isn't converged, or they are in different states. For that reason its figures, which follow, don't count as the crystal's values. Filled states per atom, of the shells that this analysis covers, with their centre, and in brackets their mean energies around the 10% and the 90% mark: Ba 5p, 6.0 electrons at −14.31 eV (−14.57 to −14.13); Ir 5d, 8.8 electrons at −2.04 eV (−2.37 to −1.71); P 3p, 5.0 electrons at −1.99 eV (−2.96 to −0.90). Energies are from the Fermi level, and states are counted down to −12 eV, or −17 for Ba 5p and P 3p. A shell may have gaps between its marks, and a little weight in a distant band can pull either one far out.", "A run for this analysis departs from the ground state's: a moment differs by 0.75 μB. So one of the two isn't converged, or they are in different states. For that reason its figures, which follow, don't count as the crystal's values. States at the Fermi level, per eV and per atom of each element: Ba 5d 0.635, Ir 5d 0.127 and P 3p 0.380. So the states there are 65% Ba 5d, 2% Ir 5d, 6% P 3p and 27% in other orbitals. The d shell of Ba is wide enough to take in part of its neighbours' states, so its share can be too high. All the states, of both spins, per eV and atom: 0.735 at the Fermi level. Below it they average 0.832 over 0.3 eV and 0.573 over 1.5 eV, and above it 0.959 and 1.384. Within 1.5 eV of the Fermi level, and averaged over about 0.1 eV, that density is highest (2.23) at +1.05 eV, and stays above half of that from +0.28 to +1.43 eV. It is lowest (0.31) at the lower end of that range.", "The remaining notes are on the crystal's structure and ground state.", "The magnetic order is undecided, since no order with opposed spins was tried."]}, "run_times": {"this_property": ["Our DFT code, r²SCAN+rVV10 single point with density of states, 8 runs (8 atoms, 900-point k-mesh for the density of states, spin-polarised): from 55 s to 4.8 min (both of those: 448 k-points) on 16 vCPUs, summing to 19 min.", "Of these, the runs added for the analysis of the shells (methods run: r²SCAN+rVV10) used 2.5 vCPU-hours.", "Of these, the runs added for the analysis of the Fermi level (methods run: r²SCAN+rVV10) used 2.5 vCPU-hours.", "A calculation may also rest on runs that weren't added for it."]}}